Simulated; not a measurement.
{"formula": "C13H17BrO3", "space_group": "P2_1", "property": "relaxed structure and formation energy", "method": {"name": "r²SCAN+rVV10", "program": "dft", "known_error": "On molecular and organic crystals with hydrogen in our tests, none with a Hubbard U, it put 14 formation energies 0.1 eV per atom below their measured enthalpies, and made volumes 5% too small, on average. Its competing phases and elements may have used any of our builds. Put on one zero, their energies agreed within 0.13 meV per atom in nine of ten, but about one magnetic run in fifty ended in another state."}, "notes": ["DFT took every step of the relaxation. No distortion of lower symmetry was looked for, except any that an order of spins or orbitals brings, so the crystal may be unstable against one.", "The hull is built from a list of measured and predicted phases of these elements, in the same method. Most of those were relaxed by a learned potential and then loosely by DFT, which in a few left the potential's cell as it was.", "The formation energy leaves out zero-point energy, which matters with so much hydrogen.", "The cohesive energy is relative to free atoms, and not to free molecules.", "An organic compound can lie far above the hull and still keep, since its bonds change only over high barriers.", "The groups are judged by their atoms' distances, and leave out bonds to metals.", "A label such as C1 counts that element's sites, in the structure's order.", "The formation energy is relative to graphite, H₂ molecules, O₂ molecules and solid Br₂.", "Our list of phases has no other structure of this formula, so none was compared.", "In a crystal of molecules, the gap in r²SCAN+rVV10 was typically 35 to 45% narrower than by G₀W₀ in our tests."], "caution": "Some of these results are doubtful; see the notes after them.", "values": {"formation_energy_eV_per_atom": -0.221, "energy_above_hull_meV_per_atom": 189, "cohesive_energy_eV_per_atom": 4.63, "band_gap_eV": 3.27, "gap_is_direct": false, "least_direct_gap_eV": 3.36, "density_g_per_cm3": 1.59, "volume_Å3_per_atom": 9.23, "magnetic_order": "none", "covalent_groups_of_non_metals_per_formula_unit": {"C13H17BrO3": 1}, "dimensions_of_bonding": 0, "is_polar": true, "nearest_neighbours_Å": {"H–O": 0.97, "C–H": 1.08, "C–C": 1.34, "C–Br": 1.9}, "neighbours": {"C1, C2, C8, C10, C12 and C13": "1 H at 1.08 to 1.09 Å and 2 C at 1.34 to 1.50 Å (C–C–C 118 to 128°)", "C3": "2 C at 1.39 Å (122° apart) and 1 Br at 1.90 Å", "C4 and C9": "1 H at 1.10 Å, 1 O at 1.42 to 1.43 Å and 2 C at 1.51 to 1.56 Å", "C5": "3 H at 1.09 Å and 1 C at 1.53 Å", "C6": "2 H at 1.09 Å (109° apart), 1 O at 1.44 Å and 1 C at 1.51 Å (O–C–C 113°)", "C7": "3 C (2 at 1.40 and 1 at 1.46 Å)", "C11": "1 H at 1.10 Å and 3 C (1 at 1.50, 1 at 1.53 and 1 at 1.56 Å)", "H1": "1 O at 0.98 Å, facing 1 O at 1.75 Å (O–H···O 170°)", "H2, H4, H5, H6, H7, H8, H10, H11, H12, H13, H14, H15, H16 and H17": "1 C at 1.08 to 1.10 Å", "H3": "1 O at 0.97 Å, facing 1 O at 2.16 Å (O–H···O 127°)", "H9": "1 O at 0.99 Å, facing 1 O at 1.69 Å (O–H···O 168°)", "O1, O2 and O3": "1 H at 0.97 to 0.99 Å and 1 C at 1.42 to 1.44 Å", "Br": "1 C at 1.90 Å"}, "lowest_mixture_of_other_formulas": [{"formula": "CH4", "space_group": "I-43m", "share_of_atoms": 0.368, "formation_energy_eV_per_atom": -0.258, "structure_is_from": "the Materials Project"}, {"formula": "(H3O)Br·2H2O", "space_group": "Cc", "share_of_atoms": 0.324, "formation_energy_eV_per_atom": -0.978, "structure_is_from": "the Materials Project"}, {"formula": "C", "share_of_atoms": 0.309}], "energy_above_that_mixture_meV_per_atom": 189}, "structure": {"cell": {"a": 6.365, "b": 7.522, "c": 14.049, "beta": 111.09}, "sites": [["C", "2a", 0.0432, 0, -0.0307], ["C", "2a", 0.1321, 0.0289, 0.8939], ["C", "2a", 0.1686, 0.0503, 0.069], ["C", "2a", 0.204, 0.3094, 0.5782], ["C", "2a", 0.3727, 0.4195, 0.3341], ["C", "2a", 0.3169, 0.4715, 0.6383], ["C", "2a", 0.3442, 0.1071, 0.9164], ["C", "2a", 0.3781, 0.1302, 0.0941], ["C", "2a", 0.3807, 0.175, 0.5721], ["C", "2a", 0.386, 0.0646, 0.7467], ["C", "2a", 0.4824, 0.5943, 0.3215], ["C", "2a", 0.4631, 0.1588, 0.0171], ["C", "2a", 0.447, 0.1359, 0.8402], ["H", "2a", -0.0115, 0.2621, 0.439], ["H", "2a", 0.0344, 0.9907, 0.8162], ["H", "2a", 0.0187, 0.5433, 0.6401], ["H", "2a", 0.1213, 0.4398, 1.0487], ["H", "2a", 0.0998, 0.2449, 0.6164], ["H", "2a", 0.2694, 0.3663, 0.2598], ["H", "2a", 0.2685, 0.4365, 0.3805], ["H", "2a", 0.2446, 0.9723, 0.7198], ["H", "2a", 0.1637, 0.9798, 0.5159], ["H", "2a", 0.3487, 0.6901, 0.2832], ["H", "2a", 0.5008, 0.3203, 0.3714], ["H", "2a", 0.3735, 0.7215, 0.9641], ["H", "2a", 0.4299, 0.4303, 0.714], ["H", "2a", 0.4048, 0.7214, 0.1348], ["H", "2a", 0.4167, 0.5368, 0.5993], ["H", "2a", 0.474, 0.1708, 0.1716], ["H", "2a", 0.4989, 0.2449, 0.5446], ["O", "2a", 0.0613, 0.3668, 0.4792], ["O", "2a", 0.1612, 0.6004, 0.6495], ["O", "2a", 0.2777, 1.0444, 0.497], ["Br", "2a", 0.0431, 0.0135, 0.1717]], "relaxed_in": "r²SCAN+rVV10", "before_relaxation": {"source": "a measured one from the Crystallography Open Database", "space_group": "P2_1", "cell": {"a": 5.804, "b": 7.193, "c": 15.224, "beta": 94.9}, "sites": [["C", "2a", 0.0334, 0, 0.0003], ["C", "2a", 0.1321, 0.0293, 0.9218], ["C", "2a", 0.1517, 0.0593, 0.0787], ["C", "2a", 0.2199, 0.2777, 0.6105], ["C", "2a", 0.2748, 0.428, 0.3312], ["C", "2a", 0.3303, 0.4645, 0.6251], ["C", "2a", 0.3502, 0.1125, 0.9202], ["C", "2a", 0.367, 0.1436, 0.0802], ["C", "2a", 0.3977, 0.1251, 0.5998], ["C", "2a", 0.4249, 0.0527, 0.763], ["C", "2a", 0.443, 0.5885, 0.3162], ["C", "2a", 0.4625, 0.1713, 0.0007], ["C", "2a", 0.4646, 0.1434, 0.8389], ["H", "2a", 0.0249, 0.1767, 0.5175], ["H", "2a", 0.0504, 0.9922, 0.8679], ["H", "2a", 0.0641, 0.5847, 0.6591], ["H", "2a", 0.1126, 0.4405, 0.9993], ["H", "2a", 0.1286, 0.2469, 0.6614], ["H", "2a", 0.159, 0.4191, 0.2806], ["H", "2a", 0.1973, 0.4519, 0.3848], ["H", "2a", 0.3071, 0.9606, 0.7586], ["H", "2a", 0.3199, 0.9267, 0.522], ["H", "2a", 0.3481, 0.703, 0.3038], ["H", "2a", 0.3611, 0.311, 0.3377], ["H", "2a", 0.392, 0.7319, 0.9992], ["H", "2a", 0.421, 0.4664, 0.6832], ["H", "2a", 0.4212, 0.7382, 0.1593], ["H", "2a", 0.4377, 0.4876, 0.5792], ["H", "2a", 0.4471, 0.1813, 0.1343], ["H", "2a", 0.4964, 0.1643, 0.5523], ["O", "2a", 0.0688, 0.2848, 0.5316], ["O", "2a", 0.1598, 0.6077, 0.6221], ["O", "2a", 0.28, 0.958, 0.5716], ["Br", "2a", 0.0148, 0.0287, 0.1871]]}}, "measured": ["The calculation began from the structure of COD 1555682 (Bender et al., Organic letters, 2016, doi:10.1021/acs.orglett.6b02050)."], "notes_on_the_results": {"notes": ["In a separate calculation of its elastic constants at 0 K, a strain lowered the structure's energy, so it came out mechanically unstable. These values are for it undistorted.", "The crystal's relaxation moved far from the starting structure.", "Its cell's a ends 10% longer than in the measured structure from which it began, which is beyond the usual error.", "The strongest bonds, judged by their lengths, form separate C₁₃H₁₇O₃Br groups, and the shortest contact between those is H–O at 1.69 Å. Between atoms other than H it is O–O at 2.66 Å.", "Started from a learned potential's guess instead, DFT ends with 68 of the 68 atoms over 0.15 Å from the places that are given, by up to 2.46 Å for O, in a cell that is strained by up to 15%. That is 36 meV higher for all 68 atoms together, though on another k-mesh.", "No moments survive from a start with parallel spins.", "The band gap is indirect, from the zone-boundary point k = (0, 0, 0.5) to the zone-boundary point k = (0.5, 0, 0). The least direct gap lies at the zone-boundary point k = (0, 0, 0.5). Here k is in the reciprocal axes of the conventional cell."]}, "run_times": {"relaxation_and_ground_state": ["The learned potential PET-MAD, first guess at the structure, which DFT may not use (68 atoms): 94 s on 4 vCPUs (AMD EPYC).", "r²SCAN+rVV10 single point, 2 runs (68 atoms, spin-polarised): 18 s (18 k-points) and 19 s (16 k-points) on 16 vCPUs.", "r²SCAN+rVV10 relaxation, 7 runs (68 atoms): from 13 s (16 k-points, 2 steps) to 47 s (16 k-points, 16 steps) on 16 vCPUs, summing to 3.7 min.", "r²SCAN+rVV10 single point with band energies, 3 runs (68 atoms, 18 k-points): from 15 s (bands at 10 k-points) to 35 s (bands at 56 k-points) on 16 vCPUs (AMD EPYC), summing to 68 s.", "Together these used 94 vCPU-minutes."]}}